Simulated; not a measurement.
{"formula": "Ca2FeNbO6", "space_group": "P2_1/c", "property": "band gap and magnetic moments under pressure", "method": {"name": "r²SCAN+U (U = 2.5 eV on Fe), from cells of slightly less and more volume with the shape and atoms relaxed, at 0 K", "program": "dft", "known_error": "In our tests of r²SCAN on nine mostly stiff crystals without moments, the gap's dE/d ln V was on average 1.0 eV from the measured one and its dE/dP 7 meV per GPa, though a soft crystal's error per GPa can be many times that, and those tests say nothing of a magnet's slopes."}, "notes": ["The remaining notes are on the crystal's structure and ground state.", "In our tests on oxides, the gap in r²SCAN with a U missed measured ones by 0.5 eV on average, and was about as often too wide as too narrow.", "r²SCAN+U can choose the wrong magnetic order, or give one to a crystal that really has none."], "caution": "Some of these results are doubtful; see the notes after them.", "values": {"gap_slope_with_pressure_meV_per_GPa": null, "gap_slope_with_log_volume_eV": null, "least_direct_gap_slope_with_log_volume_eV": null, "log_moment_slope_with_log_volume": 0.05, "hydrostatic_bulk_modulus_GPa": 175}, "structure": {"cell": {"a": 5.425, "b": 5.569, "c": 9.439, "beta": 124.91}, "sites": [["Ca", "4e", 0.237, 0.0495, 0.7486], ["Fe", "2a", 0, 0, 0], ["Nb", "2d", 0.5, 0, 0.5], ["O", "4e", 0.1605, 0.2025, 0.4544], ["O", "4e", 0.251, 0.7084, 0.4518], ["O", "4e", 0.3416, 0.0272, 0.2521]], "relaxed_in": "r²SCAN+U (U = 2.5 eV on Fe)", "starting_structure": "a calculated one from the Alexandria database"}, "ground_state": {"method": "r²SCAN+U", "program": "dft", "energy_above_hull_meV_per_atom": 0, "band_gap_eV": 2.57, "magnetic_order": "antiferromagnetic"}, "notes_on_the_results": {"notes": ["With 2% less and more volume (steps of 0.02 in ln V), and the shape and atoms relaxed, in the same magnetic order, the pressure changes by +3.64 and −3.35 GPa, which is a bulk modulus of 175 GPa. Each 1% of volume changes a by 0.34%, b by 0.31% and c by 0.35%, and the angles too.", "The r²SCAN+U gap changes by −15 meV when squeezed and by +6 meV when stretched. Those make no single slope. The squeezed side alone gives a dE/d ln V of 0.76 eV and the stretched side 0.31, and neither counts as a result.", "The least direct gap changes by −14 meV when squeezed and by +4 meV when stretched. Those make no single slope. The squeezed side alone gives a dE/d ln V of 0.68 eV and the stretched side 0.22, and neither counts as a result.", "The integral of the spin density's size, which is 0.49 μB per atom, changes by −0.09% when squeezed and by +0.09% when stretched, so d ln m/d ln V is 0.05."]}, "run_times": {"this_property": ["r²SCAN+U relaxation in a fixed cell, 7 runs (40 atoms, 96 k-points, spin-polarised): from 50 s (1 step) to 2.2 min (4 steps) on 16 vCPUs, summing to 11 min.", "r²SCAN+U single point with band energies, 3 runs (40 atoms, 96 k-points, spin-polarised): from 65 s (bands at 35 k-points) to 88 s (bands at 72 k-points) on 16 vCPUs (AMD EPYC), summing to 3.8 min.", "Together these used 4.0 vCPU-hours."]}}